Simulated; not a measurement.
{"formula": "Sr3Sn2VO9", "space_group": "C2/m", "property": "electric field gradients and quadrupole couplings", "method": {"name": "r²SCAN+U (U = 1 eV on V)", "program": "dft", "known_error": "In our tests on 74 crystals, none a known magnet or with a U, 83 quadrupole couplings lay typically 10% from the measured ones, but small ones can be far off, and in four salts with nearly degenerate d orbitals Fe's Mössbauer splittings were mostly 1.6 to 3 times too large."}, "notes": ["The gradients are for atoms at rest. Vzz is the tensor's principal value of largest size. A coupling is the size of eQVzz/h, for the isotope's tabulated quadrupole moment Q (Stone, IAEA, INDC(NDS)-0833, 2021). A site's number counts its element's sites in the structure's order.", "Spin–orbit coupling is left out, which can move the gradients at and beside Sn. In our tests it moved some heavy elements' by next to nothing, and Bi's in Bi₂Se₃ by over half.", "The gradients are those of the magnetic state, whose order, uneven filling of the orbitals or slight distortion can give a site a gradient or an asymmetry that the structure's symmetry forbids. Where it makes a site's atoms differ, the largest is given. An NQR line leaves out the hyperfine field of that order, which would split it.", "The remaining notes are on the crystal's structure and ground state.", "r²SCAN+U can choose the wrong magnetic order, or give one to a crystal that really has none.", "A U can give moments to a compound with one d electron that really has none, as it does the metal SrVO₃, and VO₂, whose ions really pair.", "With a U, an order of the d orbitals can distort a crystal far more than it really does."], "caution": "Some of these results are doubtful; see the notes after them.", "values": {"sites": {"Sr1": {"Vzz_1e21_V_per_m2": -3.66, "asymmetry": 0.04, "isotope": "87Sr", "quadrupole_coupling_size_MHz": 27.0, "highest_NQR_line_MHz": 4.5}, "Sr2": {"Vzz_1e21_V_per_m2": -2.02, "asymmetry": 0.84, "isotope": "87Sr", "quadrupole_coupling_size_MHz": 14.9, "highest_NQR_line_MHz": 2.34}, "Sn": {"Vzz_1e21_V_per_m2": 3.42, "asymmetry": 0.13}, "V": {"Vzz_1e21_V_per_m2": 3.82, "asymmetry": 0.04, "Vzz_axis": "towards a neighbouring O", "isotope": "51V", "quadrupole_coupling_size_MHz": 4.8, "highest_NQR_line_MHz": 1.03}, "O1": {"Vzz_1e21_V_per_m2": 8.83, "asymmetry": 0.02, "isotope": "17O", "quadrupole_coupling_size_MHz": 5.47, "highest_NQR_line_MHz": 1.64}, "O2": {"Vzz_1e21_V_per_m2": 9.02, "asymmetry": 0.04, "isotope": "17O", "quadrupole_coupling_size_MHz": 5.59, "highest_NQR_line_MHz": 1.68}, "O3": {"Vzz_1e21_V_per_m2": 5.19, "asymmetry": 0.06, "isotope": "17O", "quadrupole_coupling_size_MHz": 3.21, "highest_NQR_line_MHz": 0.964}, "O4": {"Vzz_1e21_V_per_m2": 7.83, "asymmetry": 0.24, "isotope": "17O", "quadrupole_coupling_size_MHz": 4.85, "highest_NQR_line_MHz": 1.44}}}, "structure": {"cell": {"a": 9.739, "b": 5.679, "c": 6.921, "beta": 91.02}, "sites": [["Sr", "2a", 0, 0, 0], ["Sr", "4i", 0.3349, 0, 0.3351], ["Sn", "4i", 0.3307, 0, 0.827], ["V", "2c", 0, 0, 0.5], ["O", "2b", 0, 0.5, 0], ["O", "4e", 0.25, 0.25, 0], ["O", "4i", 0.145, 0, 0.6765], ["O", "8j", 0.095, 0.2465, 0.3491]], "relaxed_in": "r²SCAN+U (U = 1 eV on V)", "starting_structure": "a calculated one from the Alexandria database"}, "ground_state": {"method": "r²SCAN+U", "program": "dft", "energy_above_hull_meV_per_atom": 50, "magnetic_order": "antiferromagnetic"}, "notes_on_the_results": {"notes": ["By Löwdin's projections, V's d orbitals hold 3.13 electrons, and dxy + dx²−y² − (dxz + dyz)/2 − dz² is +0.59, with z along the axis of Vzz. These counts move charge from anions to cations, so they compare only between sites with like neighbours, and to about 0.03 electron. A positive imbalance makes Vzz more positive, but uneven p orbitals, which aren't counted, often outweigh it.", "Where the asymmetry is near 1, Vzz's sign and axis say little.", "The remaining notes are on the crystal's structure and ground state.", "The crystal's relaxation began in space group P-3m1 with 15 atoms in the primitive cell, and didn't keep that symmetry.", "The electrons with a U may settle in several states, and this is the lowest that a search found in this cell."]}, "run_times": {"this_property": ["r²SCAN+U single point with electric field gradients (30 atoms, 120 k-points, spin-polarised): 77 s on 16 vCPUs (AMD EPYC).", "r²SCAN+U single point (30 atoms, 120 k-points, spin-polarised): 1.7 min on 16 vCPUs (AMD EPYC).", "Together these used 47 vCPU-minutes."]}}